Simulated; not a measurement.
{"formula": "Ir4PtGa5", "space_group": "P4/mmm", "property": "plasma frequency and Fermi velocity", "method": {"name": "r²SCAN", "program": "The DFT code and BoltzTraP2 26.3.1", "known_error": "In our tests on 28 metals, its plasma frequencies missed the measured ones by 13% in the median and were mostly too high, most of all in the magnets Fe and FeSn, at 1.7 and 2.6 times the measured."}, "notes": ["BoltzTraP2 interpolated the bands from 972 irreducible k-points. The sums over the Fermi surface are at 300 K, without spin–orbit coupling. The plasma frequency is Drude's, unscreened. All electrons are taken to have one mean free path λ, which isn't calculated. Correlations that make electrons heavier are left out."], "structure": {"cell": {"a": 2.914, "c": 16.587}, "sites": [["Ir", "2g", 0, 0, 0.2056], ["Ir", "2g", 0, 0, 0.4024], ["Pt", "1a", 0, 0, 0], ["Ga", "1d", 0.5, 0.5, 0.5], ["Ga", "2h", 0.5, 0.5, 0.1078], ["Ga", "2h", 0.5, 0.5, 0.3045]], "relaxed_in": "r²SCAN", "starting_structure": "a calculated one from the Alexandria database"}, "values": {"plasma_frequency_eV": 5.74, "rms_fermi_velocity_1e5_m_per_s": 9.17, "resistivity_times_mean_free_path_1e-16_ohm_m2": 14.4, "lowest_plasma_frequency_eV": 5.4, "highest_plasma_frequency_eV": 6.38, "resistivity_times_mean_free_path_along_best_axis_1e-16_ohm_m2": 11.5, "resistivity_times_mean_free_path_along_worst_axis_1e-16_ohm_m2": 16.5}, "ground_state": {"method": "r²SCAN", "program": "dft", "energy_above_hull_meV_per_atom": 43, "magnetic_order": "none"}, "notes_on_the_results": {"notes": ["The plasma frequency is 5.40 eV in the ab plane and 6.38 along c, with a root mean square of 5.74. On their own k-mesh, these sums have 0.21 states per eV and atom at the Fermi level.", "The resistivity times λ is 16.5 × 10⁻¹⁶ Ω m² in the ab plane and 11.5 along c, with a harmonic mean of 14.4."]}, "run_times": {"this_property": ["r²SCAN single point with band energies (10 atoms, 392 k-points, bands at 63 k-points): 19 s on 4 vCPUs (AMD EPYC).", "r²SCAN single point with band energies, 6 runs (10 atoms, 392 k-points): from 9 s (bands at 156 k-points) to 33 s (bands at 972 k-points) on 16 vCPUs (AMD EPYC), summing to 1.9 min.", "BoltzTraP2, band interpolation and Boltzmann transport, 4 runs (10 atoms, 9 bands): from 21 s (63 irreducible k-points) to 42 s (972 irreducible k-points) on 4 vCPUs (AMD EPYC), summing to 2.0 min.", "Together these used 39 vCPU-minutes."]}}